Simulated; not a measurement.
{"formula": "TlBa2Cr2F11", "space_group": "I4/mmm", "property": "magnetic ground state among collinear orders", "method": {"name": "r²SCAN+U (U = 1 eV on Cr)", "program": "dft", "known_error": "On oxides and halides with a U in our tests, it told rightly whether a magnet has a net moment or is an antiferromagnet in 158 of 184, missed measured ordered moments by 0.3 μB on average, and gave an order to 10 of 11 that really have none. Its competing phases and elements may have used any of our builds. Put on one zero, their energies agreed within 0.13 meV per atom in nine of ten, but about one magnetic run in fifty ended in another state."}, "notes": ["The moments are spins alone, and a site's is that within a sphere whose radius is about 0.4 of its atom's shortest bond.", "The values with spin–orbit coupling rest on a further run, with no atom moved and the spins started along c. All the others leave it out.", "In our tests on five chlorides and bromides, the gap in r²SCAN with a U was up to 1.5 eV too narrow. We have tested no fluoride, whose gap may be several eV too narrow."], "caution": "Some of these results are doubtful; see the notes after them.", "structure": {"cell": {"a": 5.916, "c": 15.27}, "sites": [["Tl", "2a", 0, 0, 0], ["Ba", "4d", 0, 0.5, 0.25], ["Cr", "4e", 0, 0, 0.376], ["F", "2b", 0, 0, 0.5], ["F", "4e", 0, 0, 0.2513], ["F", "16m", 0.228, 0.228, 0.3682]], "relaxed_in": "r²SCAN+U (U = 1 eV on Cr)", "starting_structure": "a calculated one, made by putting other elements into a structure from the Materials Project or the Crystallography Open Database and relaxing it with the learned potential PET-OMat"}, "values": {"magnetic_order": "antiferromagnetic", "kind_of_order_is_decided_in_this_method": true, "net_moment_μB_per_formula_unit": 0.0, "site_moments_μB": {"Cr": [2.38, -2.38]}, "with_spin_orbit": {"sizes_of_spin_moments_μB": {"Cr": 2.38}}, "without_it_on_the_same_k_points": {"sizes_of_spin_moments_μB": {"Cr": 2.38}}, "list_of_orders": [{"order": "the ground state's order (spins opposed in all of the Cr–Cr pairs at 3.80 Å, all at 5.68 Å and none at 5.92 Å)", "energy_meV_per_magnetic_atom": -12.2}, {"order": "spins opposed in all of the Cr–Cr pairs at 3.80 Å, half at 5.68 Å and all at 5.92 Å", "energy_meV_per_magnetic_atom": -12.2}, {"order": "spins opposed in all of the Cr–Cr pairs at 3.80 Å, half at 5.68 Å and half at 5.92 Å", "energy_meV_per_magnetic_atom": -12.1}, {"order": "spins opposed in all of the Cr–Cr pairs at 3.80 Å, none at 5.68 Å and none at 5.92 Å", "energy_meV_per_magnetic_atom": -12.1}, {"order": "parallel spins", "energy_meV_per_magnetic_atom": 0}]}, "ground_state": {"method": "r²SCAN+U", "program": "dft", "energy_above_hull_meV_per_atom": 10}, "notes_on_the_results": {"notes": ["By their coarse meshes of k-points, the list's energies can be several meV off.", "Spins are opposed in all of the Cr–Cr pairs at 3.79 Å. The spins form alternating (001) layers, 3.8 Å apart. The pairs that F bridges at over 140° are Cr–F–Cr at 3.79 Å (180°), all opposed.", "This is the lowest state found from nine collinear starts. The list's distances and energies, per Cr, are from rougher runs with fewer k-points, on the structure relaxed from parallel spins. With the two compared states relaxed and with the full k-points, this state lies 12.4 meV per Cr below parallel spins. The list leaves out further states, from −0.1 up."]}}